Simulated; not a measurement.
{"material": "amorphous Si₇₆Sr₂₄ oxide", "nominal_atomic_percent": {"O": 63.77, "Si": 27.54, "Sr": 8.7}, "how_its_cells_were_made": "The learned potential PET-MAD-S 1.6 cooled 6 melts of about 101 atoms (starting temperature 3600 to 4500 K) at 80 to 99 K/ps, with its pressure corrected to DFT's, to 45% of their starting temperature, and then to 300 K in a few ps. VASP, in r²SCAN+rVV10 without spin, then relaxed each glass's atoms and volume at 0 K. Springs kept the hot anions from pairing. So fast a quench leaves more disorder than a real glass has, and the composition may really crystallise or unmix.", "cell": "Number 1 of 6. One cell's values scatter about the glass's.", "atoms_in_the_cell": {"O": 65, "Si": 28, "Sr": 9}, "structure": {"method": "A learned potential's quench, last relaxed in r²SCAN+rVV10 by our DFT code.", "cubic_cell_side_angstrom": 11.579, "positions_angstrom": {"O": [[8.05, 2.34, 4.55], [5.14, 6.24, 5.51], [10.21, 9.28, 0.67], [4.56, 4.52, 11.32], [0.62, 6.95, 9.45], [7.7, 4.78, 3.77], [8.55, 1.66, 11.36], [9.72, 3.62, 6.16], [5.1, 10.64, 4.11], [1.66, 6.95, 4.87], [5.85, 0.84, 5.97], [5.08, 7.75, 11.54], [10.11, 3.72, 3.62], [5.2, 9.07, 9.18], [7.27, 10.33, 7.93], [1.54, 1.85, 1.46], [9.82, 8.15, 9.78], [0.88, 5.75, 2.66], [10.32, 6.91, 7.56], [7.18, 3.7, 9.25], [0.84, 0.06, 6.11], [10.78, 6.29, 0.74], [9.88, 5.99, 4.77], [8.71, 6.95, 2.65], [0.41, 10.92, 1.58], [8.32, 2.88, 1.93], [5.84, 1.18, 8.67], [0.97, 9.44, 10.92], [8.4, 5.34, 0.47], [3.39, 0.22, 5.77], [3.36, 0.06, 1.6], [7.6, 7.12, 5.12], [7.97, 1.78, 7.14], [3.88, 2.43, 2.69], [10.05, 1.05, 5.7], [8.4, 10.24, 10.76], [5.01, 5.13, 8.69], [6.37, 6.38, 1.67], [0.11, 0.84, 10.93], [7.13, 5.45, 7.13], [5.87, 11.06, 1.48], [3.93, 2.85, 9.44], [4.04, 10.07, 11.28], [0.5, 4.59, 5.12], [3.31, 0.28, 9.03], [10.37, 10.0, 5.49], [10.49, 11.11, 7.87], [1.73, 6.34, 0.21], [3.8, 6.67, 2.19], [0.67, 8.26, 1.77], [3.04, 7.86, 9.96], [2.85, 4.66, 4.0], [8.08, 7.9, 0.24], [1.94, 0.79, 3.75], [10.34, 3.69, 0.24], [10.05, 5.53, 9.91], [4.97, 9.91, 6.62], [2.03, 9.81, 4.57], [2.6, 5.23, 9.66], [10.49, 1.43, 1.61], [4.91, 1.01, 11.11], [7.57, 10.07, 3.18], [6.51, 7.95, 7.24], [5.33, 8.69, 2.48], [5.8, 3.25, 6.99]], "Si": [[0.27, 9.53, 0.72], [2.01, 11.34, 5.01], [2.0, 6.64, 10.18], [0.33, 0.87, 0.9], [9.93, 5.21, 11.46], [9.5, 2.42, 0.79], [2.76, 1.31, 2.46], [6.33, 1.73, 7.23], [6.36, 4.41, 8.12], [7.89, 6.69, 1.25], [4.54, 11.34, 0.55], [4.33, 8.69, 10.47], [4.85, 11.18, 5.62], [5.05, 7.35, 1.54], [6.04, 10.11, 2.86], [8.43, 6.24, 4.07], [10.62, 6.85, 9.08], [6.47, 6.65, 6.26], [10.82, 11.3, 6.3], [8.98, 2.18, 5.91], [8.54, 3.41, 3.43], [4.03, 4.45, 9.81], [5.99, 9.4, 7.81], [9.14, 8.88, 11.06], [0.64, 6.69, 1.36], [4.38, 1.28, 9.52], [1.54, 5.51, 4.24], [10.51, 4.49, 5.02]], "Sr": [[6.58, 3.28, 11.47], [3.74, 8.0, 4.44], [0.04, 8.52, 4.23], [8.63, 11.16, 1.44], [9.04, 8.83, 7.14], [4.83, 3.84, 4.7], [8.62, 0.42, 9.23], [1.1, 11.08, 9.2], [2.94, 4.42, 1.54]]}}, "density": {"method": "The volume that VASP's r²SCAN+rVV10 gave after the learned potential's quench.", "known_error": "It was 4% from the measured density (root mean square) in 45 oxide glasses and dense films.", "g_per_cm3": 2.8}, "thermal_conductivity": {"method": "Calculated by the harmonic theory of Allen and Feldman, in r²SCAN+rVV10 without spin, by our plane-wave PAW DFT code. That relaxed the cell's atoms again at its volume, to 0.003 eV/Å, and found its force constants by perturbation theory, at 500 eV and Γ. They were interpolated to 4×4×4 wavevectors, with the long-ranged forces of the Born charges. A mode's diffusivity sums its couplings to the others by the heat flux, and we gave that sum's delta function a Gaussian's standard deviation of 1.3 meV, which is four spacings of the lower half of the modes. The modes have Bose–Einstein statistics, and the structure is frozen at every temperature. Anharmonicity, the long free paths of sound waves, any electrons' heat and a film's interfaces are left out.", "known_error": "It usually reads low, and it failed its check on films. For about 55 bulk oxide glasses at room temperature, it gave a median 0.8 of the measured value, and 0.65 to 1.1 for eight in ten. About a quarter of those were measured as diffusivities, which we multiplied by our own heat capacities. For 19 oxide and nitride films the median was 0.8 too, but that range was 0.5 to 1.6, and it predicted the changes between one laboratory's films no better than assuming none. In–Zn and In–Ga–Zn oxides read 0.45 to 0.75, and no oxide of Hf or Zr could be checked. Other temperatures are nearly unchecked, and the cold values can be much lower still, as Si₃N₄'s was at 100 K.", "at_300_k_w_per_m_k": 0.711, "along_x_y_and_z_at_300_k_w_per_m_k": [0.679, 0.746, 0.707], "by_temperature_w_per_m_k": {"100 K": 0.38, "150 K": 0.508, "200 K": 0.597, "250 K": 0.662, "300 K": 0.711, "400 K": 0.778, "500 K": 0.821, "600 K": 0.85}}, "dielectric_response": {"method": "Perturbation theory in r²SCAN+rVV10 by our DFT code, on a shifted 2×2×2 mesh, with the ions' part from the harmonic modes at Γ. One soft mode can dominate that part in a cell.", "known_error": "These weren't themselves checked against measurements. In 356 oxide cells both constants were a median 2% above those of a method in VASP, whose static constant erred by about 25% against measured oxides. That one was 1.6 to 1.8 times too high for five of nine films with much La or Zr, and only 0.4 to 0.6 of the four highest measured constants, those of Nb₂O₅, SrTa₂O₆, LaLuO₃ and a bismuth borate.", "electronic_dielectric_constant": 2.35, "static_dielectric_constant": 5.79, "mean_born_charges_e": {"O": -1.68, "Si": 3.13, "Sr": 2.37}}, "run_times": ["r²SCAN+rVV10 relaxation, perturbation theory with a field and Allen–Feldman sums in our DFT code (102 atoms): 549 s on 16 vCPUs (AMD EPYC)."]}